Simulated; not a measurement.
{"formula": "B6O", "space_group": "R-3m", "property": "point defect", "of": {"defect": "Cl on O's site"}, "method": {"name": "HSE06 supercell at one k-point, with the atoms held where r²SCAN left them after a search in PBEsol, and corrected for its size", "program": "VASP 6.6.1, with our DFT code for the band gap and the permittivities, and pydefect 0.10.1 for the correction", "known_error": "Twenty donors' levels were 0.13 eV from measured ones on average, but the eight deeper than 0.1 eV were 0.3 off and the worst 1.2."}, "notes": ["Charges from +1 to −1 were calculated, in a supercell of 112 atoms whose images lie 10.3 Å apart. There, at one mean-value k-point, away from Γ, VASP relaxed nine defect structures with PBEsol, and then, with r²SCAN, the best at each charge that the defect held. A relaxation stops, often at its first step in the second functional, once it is predicted to gain under 4 meV more in the first or 8 meV in the second, and that gain is counted. One that runs out of steps may have up to 50 meV left. The size correction (after Kumagai and Oba) uses a static permittivity of 6.2 to 6.3 by axis.", "Only the nearest neighbours are listed, so longer bonds may be left out.", "The remaining notes are on the crystal's structure and ground state.", "The gap in r²SCAN is typically 20 to 30% too narrow, by our tests."], "caution": "Some of these results are doubtful; see the notes after them.", "values": {"host_band_gap_eV": 2.81, "stable_charges": [1, 0], "transition_levels": [{"charges": "+1/0", "above_valence_band_eV": 2.7, "below_conduction_band_eV": 0.11, "kind": "shallow donor"}]}, "structure": {"cell": {"a": 5.372, "c": 12.28}, "sites": [["B", "18h", 0.1105, 0.8895, 0.3875], ["B", "18h", 0.1581, 0.8419, 0.1404], ["O", "6c", 0, 0, 0.1218]], "relaxed_in": "r²SCAN", "starting_structure": "a measured one from the Crystallography Open Database"}, "ground_state": {"method": "r²SCAN", "program": "our DFT code", "energy_above_hull_meV_per_atom": 0, "magnetic_order": "none"}, "notes_on_the_results": {"notes": ["VASP then ran HSE06 on two of the defect's structures and on the perfect cell, with the atoms held. Those are the states that were stable in r²SCAN or might become so, and the hybrid hasn't tested any other charge. The valence-band top is the perfect cell's highest level, moved by r²SCAN's step from its k-point to the true top, and the gap of 2.8 eV is HSE06's by our DFT code.", "As the Fermi level rises through the gap, the defect's charge goes from +1 to 0. (+1/0) is shallow: no deeper state of its electron was found, and a hydrogen-like model with a calculated band mass of 0.33 free-electron masses binds it by roughly 0.11 eV. No negative state was found to be stable in the gap.", "Counting from the valence-band top, the study from r²SCAN's energies, in the same gap, has (+1/0) shallow, about 0.11 eV from the conduction-band bottom by a hydrogen-like model.", "At a charge of +1, it has 3 B at 1.79 Å, where O had 3 B at 1.49 Å, and lies 0.4 Å off the site.", "In HSE06 some of the charge is in a band at a charge of 0, so that state is left out.", "At a charge of −1 the extra electrons spread widely from each of the search's usual starting structures that settled in PBEsol, whose conduction band lies too low. So three distorted starting structures were relaxed again at a k-point where that band lies 0.77 eV higher. None gave a settled structure with those electrons localised in the gap. A DX centre isn't ruled out.", "These further numbers aren't settled. A state at a charge of 0 isn't counted, since some of the charge is in a band. If it is counted, then by HSE06's own states, at +1 and 0, (+1/0) lies 0.28 eV inside the conduction band. The energy of so spread an electron depends on the cell. At its one k-point, the perfect crystal's lowest empty level lies 0.82 eV above the conduction-band bottom, and the electron gains up to 0.16 eV by exchange with itself.", "A shallow level's depth isn't the hybrid's own, since the model takes its mass and permittivity from the study in r²SCAN. HSE06 often makes so wide a gap too narrow, by a few tenths of an eV or, in the widest, by over 2 eV, so levels may lie further from one edge or both than is given, and one just inside the true gap may be missed."]}, "run_times": {"this_property": ["Our DFT code, r²SCAN single point (14 atoms, 108 k-points): 3 s on 4 vCPUs (AMD EPYC 9R45).", "Our DFT code, HSE06 single point with band energies (14 atoms, 108 k-points, bands at 2 k-points): 18 s on 16 vCPUs (AMD EPYC).", "Our DFT code, r²SCAN single point with band energies (14 atoms, 6×6×6 k-mesh, bands at 4 k-points): 3 s on 4 vCPUs (AMD EPYC 9R45).", "Our DFT code, r²SCAN DFPT Γ-point phonons, permittivity and Born charges with their ground state (14 atoms, 175 k-points, further k-points of its own for the field's response): 12 s on 16 vCPUs (AMD EPYC).", "pydefect, finite-size charge corrections, 9 runs: 2 to 4 s each on 4 vCPUs (AMD EPYC), summing to 25 s.", "Its runs, timed or not, include those on the perfect crystal, and the semilocal search for the defect's structures."]}}